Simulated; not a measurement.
{"formula": "Mg5Rh2ZnIn2", "space_group": "P4/mbm", "property": "plasma frequency and Fermi velocity", "method": {"name": "r²SCAN", "program": "The DFT code and BoltzTraP2 26.3.1", "known_error": "In our tests on 28 metals, its plasma frequencies missed the measured ones by 13% in the median and were mostly too high, most of all in the magnets Fe and FeSn, at 1.7 and 2.6 times the measured."}, "notes": ["BoltzTraP2 interpolated the bands from 2475 irreducible k-points. The sums over the Fermi surface are at 300 K, without spin–orbit coupling. The plasma frequency is Drude's, unscreened. All electrons are taken to have one mean free path λ, which isn't calculated. Correlations that make electrons heavier are left out."], "structure": {"cell": {"a": 9.572, "c": 4.122}, "sites": [["Mg", "2c", 0, 0.5, 0.5], ["Mg", "8j", 0.0791, 0.2045, 0.5], ["Rh", "4g", 0.3799, 0.8799, 0], ["Zn", "2a", 0, 0, 0], ["In", "4g", 0.1718, 0.6718, 0]], "relaxed_in": "r²SCAN", "starting_structure": "a calculated one from the Alexandria database"}, "values": {"plasma_frequency_eV": 4.73, "rms_fermi_velocity_1e5_m_per_s": 6.1, "resistivity_times_mean_free_path_1e-16_ohm_m2": 15.1, "lowest_plasma_frequency_eV": 3.48, "highest_plasma_frequency_eV": 6.55, "resistivity_times_mean_free_path_along_best_axis_1e-16_ohm_m2": 8.95, "resistivity_times_mean_free_path_along_worst_axis_1e-16_ohm_m2": 23.0}, "ground_state": {"method": "r²SCAN", "program": "dft", "energy_above_hull_meV_per_atom": 114, "magnetic_order": "none"}, "notes_on_the_results": {"notes": ["The plasma frequency is 3.48 eV in the ab plane and 6.55 along c, with a root mean square of 4.73. On their own k-mesh, these sums have 0.44 states per eV and atom at the Fermi level.", "The resistivity times λ is 23.0 × 10⁻¹⁶ Ω m² in the ab plane and 8.95 along c, with a harmonic mean of 15.1."]}, "run_times": {"this_property": ["r²SCAN single point with band energies, 13 runs (20 atoms, 112 k-points): from 8 s (bands at 72 k-points) to 2.8 min (bands at 972 k-points) on 16 vCPUs, summing to 13 min.", "BoltzTraP2, band interpolation and Boltzmann transport, 6 runs (20 atoms, 11 bands): from 4 s (33 irreducible k-points) to 44 s (2,475 irreducible k-points) on 4 vCPUs (AMD EPYC), summing to 75 s.", "Together these used 3.4 vCPU-hours."]}}